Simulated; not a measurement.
{"subject": "Segregation of Ti in place of Al to the coincidence interface of Al3Sc(111) with Ti(0001)", "series": ["Guests in place of Al at the coincidence interface of Al3Sc(111) with Ti(0001), in which the guest changes", "Ti in place of Al at the interfaces of Al3Sc (L12), in which the other material or the faces that meet changes"], "method": "Plane-wave PAW r²SCAN, at a cutoff of 360 eV, with no spin–orbit coupling, zero-point energy or entropy. The periodic cell has 120 sites and one guest for every 0.87 nm² of the interface, 10.0 Å from its images. Its size is fixed, and its second interface, whose atoms are held, is 14.2 Å away across the Al3Sc. The learned potential PET-MAD proposed forms at the interface from 20 starts. r²SCAN relaxed 2 of those forms, mostly the likeliest to be lowest. The perfect crystal, in a cell of 108 sites, was searched likewise. Throughout, the perfect crystal included, the guest replaces one Al atom. It may prefer another sort of site, which isn't compared here. A guest beside a vacancy wasn't tried, and a large one may lie lower there. Nor was it tried on the sites of the Ti or inside that, where it may lie lower. Relaxations ran to 0.015 eV/Å, looser than the program's default, on 4 k-points with a Gaussian smearing of 0.25 eV. Each energy is a single point on 27 k-points, at a smearing of 0.15 eV, with a search for lower electronic states, extrapolated to no smearing. In those the program solves a few k-points and interpolates to the rest, which isn't its default, and the search's trials take a coarser mesh. The other cells' meshes are about as dense. The other methods are such single points on r²SCAN's lowest structures, scaled to their own volume of Al3Sc: PBEsol (330 eV, lengths × 0.9961) and RPBE (330 eV, lengths × 1.0128). Neighbours are an element's atoms up to 1.25 times as far as its nearest. A Bader charge is left out where the program warned that the basins are ill-defined. A segregation energy is a form's energy less that of the guest's lowest form in the perfect crystal, so a negative one means that the interface binds it. Whether the guest would dissolve or precipitate isn't tested.", "known_errors": "In our tests on 6 cases at interfaces, twice the area moved the lowest segregation energy by 0.04 eV on average (8% of the mean size, and at most 0.11 eV), and the change in the work of separation by 0.07 eV on average (8% of the mean size, and at most 0.18 eV). Harder searches on other potentials found a form over 0.05 eV lower, in the bulk or at the interface, in none of 20 random cases, and on the faces in 4 of 20. None of those tests had a compound wire or SiO2. ", "lab_check": "Too few measurements could be compared to pass or fail our segregation energies at interfaces. Against the only one, a loosely measured enthalpy at Al's interface with Al₂O₃, r²SCAN bound the guest too weakly, by 57% of the measured size.", "clean_interface": {"method": "r²SCAN", "surface_cells_of_wire_and_partner": [1, 4], "angle_between_their_shortest_lattice_vectors_deg": 0.0, "wire_strain_percent": 0, "partner_principal_strains_percent": [-1.6, -1.6], "wire_thickness_A": 14.2, "partner_thickness_A": 9.5, "wire_atoms_in_a_full_layer": 12, "wire_atoms_added_at_the_interface": 0, "wires_outer_layers": [{"atoms": 12, "spacing_from_the_partners_first_layer_A": 2.37}], "pairs_across_the_interface": {"Al-Ti": {"shortest_A": 2.79, "within_3.37_A": {"pairs_per_nm2": 31.1, "mean_A": 2.86}}, "Sc-Ti": {"shortest_A": 3.02, "within_3.96_A": {"pairs_per_nm2": 10.4, "mean_A": 3.02}}}, "work_of_separation_J_m2": 3.39, "work_of_parting_one_layer_within_the_wire_J_m2": 2.6, "found_by": "learned potentials' searches over translations and the number of the wire's formula units, with the lowest forms relaxed in r²SCAN. The orientation and termination were chosen, and the interface was kept sharp."}, "in_the_perfect_crystal": [{"form": "in place of Al", "r²SCAN": {"site_without_the_guest": {"neighbours": "4 Sc at a mean 2.89 Å and 8 Al at a mean 2.89 Å", "Voronoi_volume_A3": 17.1}, "guest_to_neighbours_A": {"Al": [2.86, 2.86, 2.86, 2.86, 2.86, 2.86, 2.86, 2.86], "Sc": [2.93, 2.93, 2.93, 2.93]}, "guest_Voronoi_volume_A3": 16.9, "largest_move_of_the_host_A": 0.05, "guest_Bader_charge_e": 0.7, "guest_Hirshfeld_moment_muB": 1.28}, "PBEsol": {"guest_Hirshfeld_moment_muB": 0.66}, "RPBE": {"guest_Hirshfeld_moment_muB": 1.03}}], "at_the_interface": [{"form": "in place of Al, 3.6 Å from the plane", "such_places_per_nm2": 10.37, "r²SCAN": {"site_without_the_guest": {"neighbours": "4 Sc at a mean 2.88 Å and 8 Al at a mean 2.90 Å", "Voronoi_volume_A3": 17.1}, "guest_to_neighbours_A": {"Al": [2.84, 2.84, 2.88, 2.88, 2.89, 2.89, 2.89, 2.89], "Sc": [2.85, 2.92, 2.93, 2.93]}, "guest_Voronoi_volume_A3": 17.0, "largest_move_of_the_host_A": 0.05, "guest_Hirshfeld_moment_muB": 1.25, "segregation_energy_eV": -0.05}, "PBEsol": {"guest_Hirshfeld_moment_muB": 0.78}, "RPBE": {"guest_Hirshfeld_moment_muB": 1.03}}, {"form": "in place of Al, 1.2 Å from the plane", "such_places_per_nm2": 10.37, "r²SCAN": {"site_without_the_guest": {"neighbours": "3 Ti at a mean 2.86 Å, 6 Al at a mean 2.89 Å and 3 Sc at a mean 2.92 Å", "Voronoi_volume_A3": 17.1}, "guest_to_neighbours_A": {"Ti": [2.75, 2.85, 2.86], "Al": [2.84, 2.84, 2.89, 2.9, 2.98, 2.98], "Sc": [2.94, 2.94, 3.04]}, "guest_Voronoi_volume_A3": 17.2, "largest_move_of_the_host_A": 0.1, "guest_Hirshfeld_moment_muB": 0.95, "segregation_energy_eV": 0.08}}], "lowest_form": {"segregation_energy_eV": {"r²SCAN": -0.05, "PBEsol": -0.04, "RPBE": -0.01}, "agreement": "In r²SCAN, PBEsol and RPBE the value is within 0.05 eV of zero."}, "cohesion": {"method": "The cell is parted between its two materials by 13 Å of vacuum, with a dipole correction, and relaxed. The change in the work of separation is the guest's energy on the faces less that in its lowest form at the interface (Rice and Wang's measure), so a positive one strengthens it and a negative one embrittles it. This is ideal brittle parting, with no plasticity, and it matters only as far as the guest gathers there. r²SCAN relaxed 2 of the potential's forms on the faces. The two materials stay joined at the cell's second interface.", "lab_check": "This sort missed its lab check, of the sign of a guest's effect on adhesion. With the guest in the lowest form that counted on either face, r²SCAN (in some cases r²SCAN+rVV10) had the right sign in 12 of 13 cases where it lowers a measured adhesion, and in 6 of 11 where it raises one (3 of 11 before we found values on oxides' faces unsound, and stopped counting them). With the guest kept on the wire's face those were 9 of 13 and 9 of 11. Most of the measurements are loose, and a bare face can be far more reactive than a real one.", "doubts": ["Some of these results are doubtful; see the notes after them."], "with_the_guest_on_the_face_of_the_wire": {"form": "in place of Al, 2.4 Å beneath the outermost plane of the face of Al3Sc", "r²SCAN": {"site_without_the_guest": {"neighbours": "8 Al at a mean 2.92 Å and 4 Sc at a mean 2.88 Å", "Voronoi_volume_A3": 17.3}, "guest_to_neighbours_A": {"Al": [2.85, 2.85, 2.88, 2.88, 2.91, 2.91, 2.92, 2.92], "Sc": [2.87, 2.92, 2.92, 2.98]}, "guest_Voronoi_volume_A3": 17.3, "largest_move_of_the_host_A": 0.09, "guest_Bader_charge_e": 0.67, "guest_Hirshfeld_moment_muB": 1.22, "change_in_work_function_eV": -0.06, "segregation_energy_eV": 0.0}, "PBEsol": {"guest_Hirshfeld_moment_muB": 0.67}, "RPBE": {"guest_Hirshfeld_moment_muB": 0.95}, "change_in_work_of_separation_eV_per_guest": {"r²SCAN": 0.05, "PBEsol": 0.05, "RPBE": 0.08}, "at_this_coverage": {"r²SCAN": {"J_m2": 0.01, "percent_of_the_clean_work": 0.3}}, "agreement": "In RPBE it raises the work of this parting, which may not be the easiest. In r²SCAN and PBEsol the value is within 0.05 eV of zero. They span 0.03 eV, or 38% of the largest."}, "with_the_guest_on_the_face_of_the_other_material": "No form there counted, so there's no value, though that parting may be the easier one.", "notes_on_the_results": {"doubts": ["In r²SCAN, PBEsol and RPBE, on the faces, the cell without the guest is magnetic, and the guest can change its moments.", "The clean Al3Sc parts more easily within itself, so this isn't where the joint would break, and its own atoms may also gain by staying on the other face."]}}, "structure": {"about": "The lowest form at the interface, relaxed in r²SCAN, in Å, from the guest outwards. The interface is normal to z.", "cell": [[8.669, 5.005, 0.0], [-8.669, 5.005, 0.0], [-2.89, 1.668, 23.633]], "atoms": "Ti 0.00 0.00 0.00; Al 2.84 -0.01 0.01; Al 1.43 -2.46 0.01; Sc -1.46 0.84 2.30; Al -2.88 0.00 -0.01; Al -1.44 2.50 -0.01; Al -0.02 1.66 -2.36; Al 1.43 0.78 2.38; Al -1.45 -0.81 -2.36; Al 0.04 -1.63 2.39; Sc 1.45 2.54 -0.01; Sc -1.47 -2.53 -0.01; Sc 1.46 -0.84 -2.40; Al 2.84 -1.64 2.40; Al 2.87 1.67 -2.39; Al -0.02 -3.32 -2.39; Al -2.91 1.67 -2.39; Al -0.05 3.36 2.41; Al -2.94 -1.64 2.41; Ti 0.00 0.00 4.83; Sc 4.34 0.84 2.30; Sc 4.33 -2.50 -0.03; Al -4.34 -2.47 0.01; Al 4.33 -0.83 -2.39; Al 2.88 -3.33 -2.39; Al 1.42 4.17 -2.40; Al -2.90 -3.32 -2.40; Al -2.85 3.36 2.40; Al -4.34 0.79 2.40; Al 1.42 0.85 -4.75; Al -0.03 -1.66 -4.75; Sc -4.36 -0.83 -2.37; Sc -1.47 0.84 -4.78; Ti 1.44 2.50 4.59; Ti -1.45 -2.50 4.60; Ti 2.87 0.00 4.78; Ti 1.43 -2.49 4.78; Ti -1.45 2.52 4.79; Ti -2.91 -0.01 4.79; Al -5.76 0.01 0.00; Al 5.78 -0.02 0.00; Al -0.02 3.34 -4.74; Al -2.90 -1.66 -4.74; Al 2.88 -1.67 -4.76; Al -5.73 -1.65 2.42; Al 2.87 3.34 -4.75; Sc 4.32 0.84 -4.77; Sc 1.42 -4.17 -4.77; Al -4.35 0.84 -4.75; Ti -4.34 2.50 4.60; Ti -0.01 5.00 4.82; Ti -4.34 -2.50 4.81; Al -0.04 0.02 -7.14; Ti 0.01 1.70 7.02; Ti -1.47 -0.86 7.02; Ti 1.44 -0.83 7.12; Ti -5.77 0.00 4.80; Ti 5.78 -0.01 4.80; Sc -7.23 0.82 2.30; Sc 7.21 -0.81 -2.37; Al 5.76 -1.66 -4.75; Al 7.23 0.78 2.42; Sc 1.42 2.51 -7.11; Sc -1.47 -2.49 -7.11; Al 2.89 0.02 -7.14; Al -1.46 2.49 -7.14; Al -2.89 0.02 -7.14; Al 1.43 -2.52 -7.14; Ti 2.85 1.68 7.02; Ti -0.03 -3.31 7.02; Ti -2.92 1.69 7.01; Ti 1.44 4.14 7.02; Ti -2.87 -3.32 7.02; Ti 4.32 -0.86 7.02; Ti -1.46 4.17 7.13; Ti -4.35 -0.82 7.13; Al 8.64 -0.01 0.01; Al 7.20 0.84 -4.75; Sc 4.32 -2.50 -7.11; Al 4.32 2.49 -7.14; Al 0.00 -4.99 -7.14; Al 5.75 0.02 -7.14; Al -5.81 0.01 -7.14; Ti -5.77 1.69 7.01; Ti 0.01 -0.01 9.49; Sc 1.43 -0.83 -9.42; Al -0.06 1.65 -9.54; Al -1.46 -0.77 -9.54; Ti 1.43 2.50 9.38; Ti -1.46 -2.50 9.38; Ti 2.85 -0.01 9.49; Ti 1.43 -2.47 9.49; Ti -1.46 2.53 9.49; Ti -2.93 -0.01 9.49; Al -2.86 1.65 -9.54; Al 2.92 1.65 -9.54; Al 0.03 -3.36 -9.54; Sc -4.35 -0.83 -9.42; Al 4.32 -0.77 -9.54; Al 2.83 -3.36 -9.54; Ti -4.35 2.50 9.38; Ti -0.04 4.99 9.49; Ti -4.35 -2.47 9.49; Ti -5.77 -0.01 9.49; Ti 5.79 -0.01 9.49; Al 5.72 1.65 -9.54; Ti -0.01 1.68 11.71; Ti -1.46 -0.84 11.71; Sc 7.21 -0.83 -9.42; Al -7.24 -0.77 -9.54; Ti 1.43 2.51 -11.72; Ti -1.46 -2.50 -11.72; Ti 2.86 1.68 11.71; Ti -0.03 -3.32 11.71; Ti -2.92 1.68 11.71; Ti 4.32 -0.84 11.71; Ti 1.43 4.16 11.71; Ti -2.90 -3.32 11.71; Ti 4.32 -2.50 -11.72; Ti -5.79 1.68 11.71"}, "run_times": ["relaxations with the learned potential PET-MAD, which propose the guest's sites, 3 runs (108 to 120 atoms): 38 to 94 s each on 16 vCPUs (AMD EPYC, Intel Xeon).", "r²SCAN relaxation, 13 runs (108 to 120 atoms): 44 to 1,502 s each on 8 vCPUs (AMD EPYC, AMD EPYC 9755, Intel Xeon).", "r²SCAN single point, with a search for lower electronic states, in the DFT code, 5 runs (108 to 120 atoms): 219 to 1,203 s each on 8 vCPUs (AMD EPYC).", "r²SCAN single point, with a search for lower electronic states, in the DFT code (108 atoms): 19 s on one H200.", "PBEsol stresses of the perfect crystal, for its lattice, in the DFT code (4 atoms): 5 s on 16 vCPUs (AMD EPYC).", "PBEsol single point, with a search for lower electronic states, in the DFT code, 2 runs (108 to 120 atoms): 17 to 39 s each on one H200.", "PBEsol single point, with a search for lower electronic states, in the DFT code, 2 runs (108 to 120 atoms): 105 to 501 s each on 8 vCPUs (AMD EPYC, Intel Xeon).", "RPBE stresses of the perfect crystal, for its lattice, in the DFT code (4 atoms): 5 s on 16 vCPUs (AMD EPYC).", "RPBE single point, with a search for lower electronic states, in the DFT code, 2 runs (108 to 120 atoms): 19 to 40 s each on one H200.", "RPBE single point, with a search for lower electronic states, in the DFT code, 2 runs (108 to 120 atoms): 114 to 282 s each on 8 vCPUs (AMD EPYC).", "r²SCAN single point, with a search for lower electronic states, in the DFT code (120 atoms): 43 s on one H100.", "r²SCAN single point, with a search for lower electronic states, in the DFT code, 4 runs (120 atoms): 787 to 1,765 s each on 16 vCPUs (AMD EPYC, Intel Xeon).", "PBEsol single point, with a search for lower electronic states, in the DFT code (120 atoms): 566 s on 16 vCPUs (Intel Xeon).", "RPBE single point, with a search for lower electronic states, in the DFT code (120 atoms): 161 s on 16 vCPUs (AMD EPYC).", "PBEsol single point, with a search for lower electronic states, in the DFT code (120 atoms): 29 s on one H100.", "RPBE single point, with a search for lower electronic states, in the DFT code (120 atoms): 29 s on one H100."]}